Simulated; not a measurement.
{"formula": "CdMoTeO6", "space_group": "P-42_1m", "property": "formation and cohesive energy", "units": {"formation energy": "eV per atom", "cohesive energy": "eV per atom"}, "notes": ["The measured volume is a single paper's, mostly at room temperature, and other papers' can differ from it by 1 or 2%.", "These energies are for 0 K, without zero-point motion, and without spin–orbit coupling unless their method names it.", "The starting structure is a measured one from the Crystallography Open Database, with 18 atoms in the primitive cell.", "The ground states with a U are in PBE+U (U = 4.38 eV on Mo).", "A method without structure_from relaxed the crystal itself. Its time sums all of its runs on this crystal, with any search of magnetic orders. A method with structure_from starts from that ground state, whose runs its time leaves out, and so does one with relaxed_again_from, which then relaxes the crystal by its own method. Runs on elements and free atoms, which many crystals share, are mostly left out too. Machines differ, so like runs' times can differ severalfold. K-points are counted before symmetry."], "caution": "Some of these results are doubtful; see the notes after them.", "calculated": {"the local density approximation": [{"method": "LDA", "program": "our DFT code", "notes": ["Its PAW files were made for PBE, and in tests two programs' LDA formation energies typically differed by 0.01 eV per atom, and by 0.02 in oxides."], "values": {"formation energy": -1.759}, "volume_above_measured_percent": -6.5, "vCPU_hours": 0.14, "longest_run": "Our DFT code, LDA relaxation (18 atoms, 36 k-points, 9 steps): 35 s on 4 vCPUs (AMD EPYC)"}], "GGAs": [{"method": "BLYP", "program": "our DFT code", "values": {"formation energy": -1.572}, "volume_above_measured_percent": 14.4, "vCPU_hours": 0.19, "longest_run": "Our DFT code, BLYP relaxation (18 atoms, 36 k-points, 11 steps): 23 s on 4 vCPUs (AMD EPYC)"}, {"method": "PBE", "program": "VASP 6.6.1", "values": {"formation energy": -1.509}, "volume_above_measured_percent": 6.6}, {"method": "PBE", "program": "our DFT code", "values": {"formation energy": -1.501}, "volume_above_measured_percent": 6.8, "vCPU_hours": 0.13, "longest_run": "Our DFT code, PBE relaxation (18 atoms, 36 k-points, 10 steps): 29 s on 4 vCPUs (AMD EPYC)"}, {"method": "PBEsol", "program": "our DFT code", "values": {"formation energy": -1.541}, "volume_above_measured_percent": -1.5, "vCPU_hours": 0.14, "longest_run": "Our DFT code, PBEsol relaxation (18 atoms, 36 k-points, 9 steps): 36 s on 4 vCPUs (AMD EPYC)"}, {"method": "PBEsol", "program": "VASP 6.6.1", "values": {"formation energy": -1.551}, "volume_above_measured_percent": -1.5}, {"method": "revPBE", "program": "our DFT code", "caution": "Some of these results are doubtful; see the notes after them.", "values": {"formation energy": -1.39}, "volume_above_measured_percent": 25.4, "vCPU_hours": 0.14, "longest_run": "Our DFT code, revPBE relaxation (18 atoms, 36 k-points, 14 steps): 33 s on 4 vCPUs (AMD EPYC)", "notes_on_the_results": {"notes": ["Its relaxation moved far from the starting structure, so its bonding may differ from the real crystal's.", "Its layers, chains or molecules are all but unbound in this functional, so its volume probably depends on where the relaxation stopped."]}}, {"method": "RPBE", "program": "our DFT code", "caution": "Some of these results are doubtful; see the notes after them.", "values": {"formation energy": -1.392}, "volume_above_measured_percent": 23.2, "vCPU_hours": 0.14, "longest_run": "Our DFT code, RPBE relaxation (18 atoms, 36 k-points, 12 steps): 27 s on 4 vCPUs (AMD EPYC)", "notes_on_the_results": {"notes": ["Its relaxation moved far from the starting structure, so its bonding may differ from the real crystal's.", "Its layers, chains or molecules are all but unbound in this functional, so its volume probably depends on where the relaxation stopped."]}}], "GGAs with dispersion forces": [{"method": "BEEF-vdW", "program": "VASP 6.6.1", "values": {"formation energy": -1.531}, "volume_above_measured_percent": 9.4}, {"method": "optB86b-vdW", "program": "VASP 6.6.1", "values": {"formation energy": -1.628}, "volume_above_measured_percent": 0.0}, {"method": "optB88-vdW", "program": "VASP 6.6.1", "values": {"formation energy": -1.692}, "volume_above_measured_percent": 1.4}, {"method": "PBE+D3", "program": "our DFT code", "caution": "Some of these results are doubtful; see the notes after them.", "values": {"formation energy": -1.538}, "volume_above_measured_percent": 0.7, "vCPU_hours": 0.16, "longest_run": "Our DFT code, PBE+D3 single point with band energies (18 atoms, 36 k-points, bands at 44 k-points): 27 s on 4 vCPUs (AMD EPYC)"}, {"method": "rev-vdW-DF2", "program": "VASP 6.6.1", "values": {"formation energy": -1.616}, "volume_above_measured_percent": 0.5}, {"method": "revPBE+D3", "program": "our DFT code", "caution": "Some of these results are doubtful; see the notes after them.", "values": {"formation energy": -1.456}, "volume_above_measured_percent": 0.7, "vCPU_hours": 0.13, "longest_run": "Our DFT code, revPBE+D3 single point with band energies (18 atoms, 36 k-points, bands at 44 k-points): 28 s on 4 vCPUs (AMD EPYC)"}, {"method": "rVV10", "program": "VASP 6.6.1", "values": {"formation energy": -1.665}, "volume_above_measured_percent": 2.7}, {"method": "vdW-DF-cx", "program": "VASP 6.6.1", "values": {"formation energy": -1.567}, "volume_above_measured_percent": -1.1}, {"method": "vdW-DF2", "program": "VASP 6.6.1", "values": {"formation energy": -1.742}, "volume_above_measured_percent": 9.6}, {"method": "vdW-DF3-opt2", "program": "VASP 6.6.1", "values": {"formation energy": -1.646}, "volume_above_measured_percent": -0.5}], "meta-GGAs": [{"method": "LAK", "program": "VASP 6.6.1", "values": {"formation energy": -1.757}, "volume_above_measured_percent": 3.2}, {"method": "MS2", "program": "VASP 6.6.1", "values": {"formation energy": -1.528}, "volume_above_measured_percent": 0.1}, {"method": "revTPSS", "program": "VASP 6.6.1", "notes": ["In our tests this functional took one or more elements, which it isn't run on, to energies that seem too low by over 0.1 eV per atom. A compound could do the same."], "values": {"formation energy": -1.47}, "volume_above_measured_percent": 0.8}, {"method": "r²SCAN", "program": "our DFT code", "values": {"formation energy": -1.642, "cohesive energy": 4.53}, "volume_above_measured_percent": 0.7, "vCPU_hours": 0.18, "longest_run": "Our DFT code, r²SCAN relaxation (18 atoms, 150 k-points, 2 steps): 17 s on 16 vCPUs (Intel Xeon)"}, {"method": "r²SCAN", "program": "VASP 6.6.1", "values": {"formation energy": -1.654, "cohesive energy": 4.52}, "volume_above_measured_percent": 0.6}, {"method": "r²SCAN+D3", "program": "our DFT code", "caution": "Some of these results are doubtful; see the notes after them.", "values": {"formation energy": -1.665}, "volume_above_measured_percent": -1.4, "vCPU_hours": 0.19, "longest_run": "Our DFT code, r²SCAN+D3 relaxation (18 atoms, 36 k-points, 8 steps): 29 s on 4 vCPUs (AMD EPYC)"}, {"method": "r²SCAN+D4", "program": "our DFT code", "values": {"formation energy": -1.682}, "volume_above_measured_percent": -0.5, "vCPU_hours": 0.14, "longest_run": "Our DFT code, r²SCAN+D4 relaxation (18 atoms, 36 k-points, 9 steps): 34 s on 4 vCPUs (AMD EPYC)"}, {"method": "r²SCAN+rVV10", "program": "our DFT code", "values": {"formation energy": -1.681, "cohesive energy": 4.67}, "volume_above_measured_percent": -1.7, "vCPU_hours": 0.19, "longest_run": "Our DFT code, r²SCAN+rVV10 relaxation (18 atoms, 36 k-points, 8 steps): 19 s on 4 vCPUs (AMD EPYC)"}, {"method": "SCAN", "program": "VASP 6.6.1", "values": {"formation energy": -1.655}, "volume_above_measured_percent": -0.5}, {"method": "r²SCAN+rVV10, corrected for spin–orbit coupling", "program": "our DFT code", "structure_from": "r²SCAN+rVV10", "spin_orbit_shift_from": {"formation energy": "r²SCAN+rVV10+SOC in our DFT code"}, "values": {"formation energy": -1.673}, "vCPU_hours": 0.18, "longest_run": "Our DFT code, r²SCAN+rVV10+SOC single point with band energies (18 atoms, 36 k-points, bands at 13 k-points): 41 s on 16 vCPUs (Intel Xeon)"}, {"method": "r²SCAN, corrected for spin–orbit coupling", "program": "our DFT code", "structure_from": "r²SCAN", "spin_orbit_shift_from": {"formation energy": "r²SCAN+SOC in our DFT code"}, "values": {"formation energy": -1.634}, "vCPU_hours": 0.17, "longest_run": "Our DFT code, r²SCAN+SOC single point with band energies (18 atoms, 36 k-points, bands at 14 k-points): 39 s on 16 vCPUs (Intel Xeon)"}], "functionals with a Hubbard U": [{"method": "PBE+U", "program": "our DFT code", "is_fitted_to_such_measurements": true, "notes": ["The reference energies of O₂, F₂, Cl₂ and each metal with a U, and most values of U, were fitted to measured formation enthalpies, which may have included this crystal's."], "values": {"formation energy": -1.665}, "volume_above_measured_percent": 6.8, "vCPU_hours": 0.16, "longest_run": "Our DFT code, PBE+U relaxation (18 atoms, 36 k-points, 10 steps): 24 s on 4 vCPUs (AMD EPYC)"}], "hybrid functionals": [{"method": "B3LYP", "program": "our DFT code", "values": {"formation energy": -1.59}, "volume_above_measured_percent": 8.2, "vCPU_hours": 0.67, "longest_run": "Our DFT code, B3LYP relaxation (18 atoms, 18 k-points, 9 steps): 64 s on 16 vCPUs (Intel Xeon)"}, {"method": "HSE06", "program": "our DFT code", "values": {"formation energy": -1.476}, "volume_above_measured_percent": 3.2, "vCPU_hours": 0.83, "longest_run": "Our DFT code, HSE06 relaxation (18 atoms, 18 k-points, 10 steps): 70 s on 16 vCPUs (Intel Xeon)"}, {"method": "HSE06", "program": "VASP 6.6.1", "values": {"formation energy": -1.491}, "volume_above_measured_percent": 2.6}, {"method": "HSE06+D3", "program": "our DFT code", "caution": "Some of these results are doubtful; see the notes after them.", "values": {"formation energy": -1.491}, "volume_above_measured_percent": -2.9, "vCPU_hours": 0.62, "longest_run": "Our DFT code, HSE06+D3 relaxation (18 atoms, 18 k-points, 8 steps): 49 s on 16 vCPUs (Intel Xeon)"}, {"method": "HSEsol", "program": "our DFT code", "values": {"formation energy": -1.521}, "volume_above_measured_percent": -2.5, "vCPU_hours": 1.2, "longest_run": "Our DFT code, HSEsol relaxation (18 atoms, 18 k-points, 8 steps): 3.2 min on 16 vCPUs (Intel Xeon)"}, {"method": "PBE0", "program": "our DFT code", "values": {"formation energy": -1.487}, "volume_above_measured_percent": 2.9, "vCPU_hours": 0.8, "longest_run": "Our DFT code, PBE0 relaxation (18 atoms, 18 k-points, 10 steps): 99 s on 16 vCPUs (Intel Xeon)"}, {"method": "r²SCAN0", "program": "our DFT code", "values": {"formation energy": -1.58}, "volume_above_measured_percent": -0.7, "vCPU_hours": 0.72, "longest_run": "Our DFT code, r²SCAN0 relaxation (18 atoms, 18 k-points, 9 steps): 98 s on 16 vCPUs (Intel Xeon)"}, {"method": "r²SCANh", "program": "our DFT code", "values": {"formation energy": -1.616}, "volume_above_measured_percent": 0.1, "vCPU_hours": 0.47, "longest_run": "Our DFT code, r²SCANh relaxation (18 atoms, 18 k-points, 8 steps): 44 s on 16 vCPUs (AMD EPYC)"}, {"method": "HSE06, corrected for spin–orbit coupling", "program": "our DFT code", "structure_from": "HSE06", "spin_orbit_shift_from": {"formation energy": "r²SCAN+SOC in our DFT code"}, "values": {"formation energy": -1.468}, "vCPU_hours": 1.2, "longest_run": "Our DFT code, HSE06+SOC single point with band energies (18 atoms, 18 k-points, bands at 3 k-points): 2.1 min on 32 vCPUs (AMD EPYC)"}]}, "without_a_value": [{"methods": ["AM05 in VASP"], "why": "It ran, and gave no value of this that we count. Its report says: Elemental O couldn't be calculated in AM05, so there is no formation energy."}, {"methods": ["r²SCAN in ABINIT"]}, {"methods": ["r²SCAN-L in VASP"], "why": "Our set-up doesn't run it."}, {"methods": ["OFR2 in VASP"], "why": "Our set-up doesn't run it."}], "notes_on_the_results": {"notes_on_several_methods": [{"methods": ["PBE+D3", "revPBE+D3", "r²SCAN+D3", "HSE06+D3"], "note": "D3's coefficients change steeply with this crystal's size, which may have given it a false cell, energy, modulus or magnetic order."}]}}